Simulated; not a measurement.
{"formula": "Sr4CoIr3O12", "space_group": "P-1", "property": "Bader charges", "method": {"name": "r²SCAN+U (U = 2.3 eV on Co), with Bader's analysis of the density", "program": "our DFT code", "known_error": "In our tests on over 100 crystals, our DFT code's and VASP's mean charges of an element differed by 0.01 e in the median, and by about 0.3 e at most, in perchlorates, where our DFT code's match a calculation with all the electrons."}, "notes": ["Sites are numbered by element in the order of the structure's list, and are given only where an element's atoms differ by 0.05 e or more.", "A Bader charge is not an oxidation state: in a salt it's usually smaller, and in an alloy it also counts how the atoms share the space.", "Our own script averages the atoms' charges, and gives any maximum of the density on a bond between two like atoms of a non-metal or metalloid to those atoms.", "Electrons between the atoms, as in an electride, count as an atom's unless the density has a maximum there.", "The values leave out spin–orbit coupling.", "The remaining notes are on the crystal's structure and ground state.", "The magnetic orders were compared without spin–orbit coupling, which is strong on Ir, and can change which is lowest.", "r²SCAN+U can choose the wrong magnetic order, or give one to a crystal that really has none."], "caution": "The crystal's structure or ground state is in some doubt; see the notes after the results.", "structure": {"cell": {"a": 5.619, "b": 5.569, "c": 7.846, "alpha": 90.8, "beta": 90.16, "gamma": 89.98}, "sites": [["Sr", "2i", 0.0046, 0.5205, 0.2405], ["Sr", "2i", 0.5043, 0.0166, 0.2399], ["Co", "1a", 0, 0, 0], ["Ir", "1b", 0, 0, 0.5], ["Ir", "1e", 0.5, 0.5, 0], ["Ir", "1h", 0.5, 0.5, 0.5], ["O", "2i", 0.0452, 0.0043, 0.7425], ["O", "2i", 0.1932, 0.3051, 0.4764], ["O", "2i", 0.2485, 0.2639, 0.0232], ["O", "2i", 0.2662, 0.7533, 0.0257], ["O", "2i", 0.3039, 0.8071, 0.4722], ["O", "2i", 0.4403, 0.507, 0.7514]], "relaxed_in": "r²SCAN+U (U = 2.3 eV on Co)", "starting_structure": "a calculated one from the Materials Project"}, "values": {"mean_charges_e": {"Sr": 1.64, "Co": 1.5, "Ir": 1.91, "O": -1.15}, "charges_of_unlike_sites_e": {"Ir1": 1.94, "Ir2": 2.06, "Ir3": 1.71, "O1": -1.16, "O2": -1.11, "O3": -1.2, "O4": -1.19, "O5": -1.11, "O6": -1.11}, "mean_basin_volumes_Å3": {"Sr": 15.4, "Co": 8.2, "Ir": 11.5, "O": 11.8}}, "ground_state": {"method": "r²SCAN+U", "program": "our DFT code", "energy_above_hull_meV_per_atom": 22, "magnetic_order": "ferromagnetic"}, "notes_on_the_results": {"notes": ["The remaining notes are on the crystal's structure and ground state.", "The crystal comes out as a metal with its U, which suits insulators: a U favours moments, and an order of charges or orbitals that would open a gap can be missed.", "Spin–orbit coupling takes the ground state's density of states at the Fermi level from 0.15 to 0.37 per eV per atom."]}, "run_times": {"this_property": ["Our DFT code, r²SCAN+U single point with Bader charges (20 atoms, 448 k-points, spin-polarised): 3.7 min on 16 vCPUs (AMD EPYC)."]}}